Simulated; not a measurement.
{"formula": "Ce2Pd9Sb3", "space_group": "Cmcm", "property": "a calculation that gave no result", "of": {"calculation": "a Mössbauer calculation", "settings": {"element": "Sb"}}, "method": {"name": "a Mössbauer calculation, for the crystal as relaxed in r²SCAN", "program": "dft"}, "notes": ["The remaining notes are on the crystal's structure and ground state.", "r²SCAN leaves the 4f electron of trivalent Ce at the Fermi level, which can make an insulator a metal. A partly filled 4f shell has several states in r²SCAN, and a calculation can end in one that is up to 0.1 eV per atom above the lowest.", "r²SCAN can give a metal moments that are too large, or that the real one lacks, and can choose the wrong order."], "caution": "The crystal's structure or ground state is in some doubt; see the notes after the results.", "structure": {"cell": {"a": 13.893, "b": 8.086, "c": 9.356}, "sites": [["Ce", "8g", 0.1548, 0.1729, 0.25], ["Pd", "4c", 0, 0.8526, 0.25], ["Pd", "8f", 0, 0.3326, 0.0291], ["Pd", "8g", 0.0974, 0.5393, 0.25], ["Pd", "16h", 0.1709, 0.1729, 0.5865], ["Sb", "4a", 0, 0, 0], ["Sb", "8e", 0.3222, 0, 0]], "relaxed_in": "r²SCAN", "starting_structure": "a measured one from the Crystallography Open Database"}, "ground_state": {"method": "r²SCAN", "program": "dft", "energy_above_hull_meV_per_atom": 0, "magnetic_order": "ferrimagnetic", "kind_of_order_is_decided_in_this_method": false}, "notes_on_the_results": {"notes": ["It was stopped before it finished.", "The remaining notes are on the crystal's structure and ground state.", "The magnetic order is undecided, since the lowest states are too close to rank with confidence. Its opposed Ce moments are equal, as in an antiferromagnet, and it counts as ferrimagnetic only because the cell that was calculated lacks the symmetry that relates their sites in the structure that is given.", "A distortion to a lower symmetry shifts atoms by up to 0.01 Å, which is averaged out in the structure that is given."]}, "run_times": {"this_calculation": ["r²SCAN single point with electric field gradients, with its SCF unconverged (56 atoms, 120 k-points, spin-polarised): 2.3 h on 32 vCPUs (AMD EPYC).", "r²SCAN single point with electric field gradients, unfinished (56 atoms, 60 k-points, spin-polarised): 5.0 h on 16 vCPUs (Intel Xeon).", "Together these used 155 vCPU-hours."]}}